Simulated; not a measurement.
{"formula": "YScO3", "space_group": "Ibca", "property": "relaxed structure and formation energy", "method": {"name": "r²SCAN", "program": "dft", "known_error": "On oxides and halides in our tests, it missed measured formation enthalpies by 0.07 eV per atom and volumes by 1% on average. Its competing phases and elements may have used one too. Put on one zero, their energies agreed within 0.13 meV per atom in nine of ten, but about one magnetic run in fifty ended in another state."}, "notes": ["A learned potential took the relaxation's first steps, and DFT finished it. No distortion of lower symmetry was looked for, except any that an order of spins or orbitals brings, so the crystal may be unstable against one.", "The hull is built from a list of measured and predicted phases of these elements, in the same method. Most of those were relaxed by a learned potential and then loosely by DFT, which in a few left the potential's cell as it was.", "In our tests the cohesive energies of 22 transition metals missed by 0.4 eV per atom on average, and a compound carries its elements' errors in proportion.", "A label such as Y1 counts that element's sites, in the structure's order.", "The formation energy is relative to hcp Y (ferromagnetic in r²SCAN, unlike the real metal; the moments lower that metal by about 40 meV per Y atom), hcp Sc (ferromagnetic in r²SCAN, unlike the real metal; the moments lower that metal by about 40 meV per Sc atom) and O₂ molecules.", "The gap in r²SCAN is typically 20 to 30% too narrow, by our tests."], "structure": {"cell": {"a": 10.187, "b": 10.213, "c": 10.293}, "sites": [["Y", "8d", 0.25, 0.0322, 0], ["Y", "8e", 0, 0.25, 0.0361], ["Sc", "8b", 0.25, 0.25, 0.25], ["Sc", "8c", 0.4626, 0, 0.25], ["O", "16f", 0.1098, 0.1505, 0.8744], ["O", "16f", 0.1163, 0.1082, 0.1616], ["O", "16f", 0.1577, 0.1224, 0.6182]], "relaxed_in": "r²SCAN", "before_relaxation": {"source": "an ordered model of a disordered alloy, made by putting other elements into a structure from the Materials Project or the Crystallography Open Database and relaxing it with the learned potential PET-OMat", "space_group": "Ibca", "cell": {"a": 10.261, "b": 10.279, "c": 10.338}, "sites": [["Y", "8d", 0.25, 0.0322, 0], ["Y", "8e", 0, 0.25, 0.0361], ["Sc", "8b", 0.25, 0.25, 0.25], ["Sc", "8c", 0.4626, 0, 0.25], ["O", "16f", 0.11, 0.1503, 0.8747], ["O", "16f", 0.1164, 0.1081, 0.161], ["O", "16f", 0.1573, 0.1225, 0.6174]]}}, "values": {"formation_energy_eV_per_atom": -3.83, "energy_above_hull_meV_per_atom": 38, "cohesive_energy_eV_per_atom": 7.16, "band_gap_eV": 4.54, "gap_is_direct": false, "least_direct_gap_eV": 4.56, "density_g_per_cm3": 4.51, "volume_Å3_per_atom": 13.39, "magnetic_order": "none", "dimensions_of_bonding": 3, "is_polar": false, "nearest_neighbours_Å": {"Sc–O": 2.1, "Y–O": 2.2}, "neighbours": {"Y1 and Y2": "6 O at 2.20 to 2.29 Å", "Sc1 and Sc2": "6 O at 2.10 to 2.21 Å", "O1 and O3": "2 Sc at 2.10 to 2.21 Å and 2 Y at 2.20 to 2.27 Å", "O2": "2 Sc at 2.12 and 2.19 Å and 2 Y at 2.27 and 2.29 Å"}, "shortest_distances_of_other_pairs_Å": {"Sc–Sc": 3.35, "Y–Sc": 3.37, "Y–Y": 3.4}, "lowest_mixture_of_other_formulas": [{"formula": "Y3ScO6", "space_group": "R-3", "share_of_atoms": 0.667, "formation_energy_eV_per_atom": -3.873, "structure_is_by_analogy": true}, {"formula": "Sc2O3", "space_group": "Ia-3", "share_of_atoms": 0.333, "formation_energy_eV_per_atom": -3.857, "structure_is_from": "the Materials Project"}], "energy_above_that_mixture_meV_per_atom": 38}, "measured": ["Measured on YScO3 (phase not stated): band gap 5.8 eV (film, co-sputtered on Ge).", "Measured on YScO3 (amorphous): band gap 6.0 eV (film).", "Measured on YScO3 (perovskite, Pnma): density 4.931 g/cm³ (from unit-cell volume)."], "notes_on_the_results": {"notes": ["Through its 6 O, each Y shares edges with 2 Y and 4 Sc, and corners with 2 Y (Y–O–Y 121°) and 4 Sc. Through its 6 O, each Sc shares edges with 4 Y and 2 Sc, and corners with 4 Y and 2 Sc (Sc–O–Sc 129°).", "Another structure of this formula, one from the Materials Project in space group Pnma, lies 23 meV per atom below the crystal. That structure has a formation energy of −3.852 eV per atom and 12.3 Å³ per atom, and is listed with 20 atoms in its primitive cell. On its own mesh of k-points, that structure's gap is 5.1 eV in r²SCAN. The Materials Project or the COD lists a sample in that space group.", "No moments survive from a start with parallel spins.", "The band gap is indirect, from a point near k = (0, 0, 0.35) to Γ. At their nearest, the two edges' k-points lie 0.22 Å⁻¹ apart. The least direct gap lies at Γ. Here k is in the reciprocal axes of the conventional cell."]}, "run_times": {"relaxation_and_ground_state": ["The learned potential PET-MAD, first guess at the structure, which DFT may not use (40 atoms): 9 s on 4 vCPUs (Intel Xeon).", "r²SCAN single point, 2 runs (40 atoms): 9 s (72 k-points) and 16 s (3×3×3 k-mesh, spin-polarised) on 16 vCPUs.", "r²SCAN relaxation (40 atoms, 3×3×3 k-mesh, 4 steps): 12 s on 16 vCPUs (AMD EPYC).", "r²SCAN single point with band energies, 3 runs (40 atoms, 3×3×3 k-mesh): from 59 s (bands at 15 k-points) to 2.1 min (bands at 18 k-points) on 4 vCPUs, summing to 4.3 min.", "Together these used 28 vCPU-minutes."]}}